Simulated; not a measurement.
{"formula": "VMnSi", "space_group": "P-62m", "property": "relaxed structure and formation energy", "method": {"name": "r²SCAN", "program": "dft", "known_error": "On magnetic metals in our tests, it missed measured formation enthalpies by 0.08 eV per atom and volumes by 2% on average. Its competing phases and elements may have used any of our builds. Put on one zero, their energies agreed within 0.13 meV per atom in nine of ten, but about one magnetic run in fifty ended in another state."}, "notes": ["The hull is built from a list of measured and predicted phases of these elements, in the same method. Most of those were relaxed by a learned potential and then loosely by DFT, which in a few left the potential's cell as it was.", "In our tests the cohesive energies of 22 transition metals missed by 0.4 eV per atom on average, and a compound carries its elements' errors in proportion.", "The states at the Fermi level are averaged over about 0.1 eV.", "A label such as Si1 counts that element's sites, in the structure's order.", "The formation energy is relative to bcc V, antiferromagnetic δ-Mn (lower in r²SCAN than its usual form) and diamond Si.", "A non-collinear magnetic order, of which none was calculated, may be lower.", "r²SCAN can give a metal moments that are too large, or that the real one lacks, and can choose the wrong order."], "caution": "Some of these results are doubtful; see the notes after them.", "structure": {"cell": {"a": 6.352, "c": 3.283}, "sites": [["V", "3f", 0.4072, 0, 0], ["Mn", "3g", 0.7422, 0, 0.5], ["Si", "1a", 0, 0, 0], ["Si", "2d", "1/3", "2/3", 0.5]], "relaxed_in": "r²SCAN", "before_relaxation": {"source": "a guess, made by putting other elements into another crystal's structure, and relaxing or resizing it with learned potentials", "space_group": "Ima2", "cell": {"a": 6.661, "b": 10.862, "c": 6.315}, "sites": [["V", "4b", 0.25, 0.0005, 0], ["V", "4b", 0.25, 0.212, 0.3761], ["V", "4b", 0.25, 0.7024, 0.8856], ["Mn", "4a", 0, 0, 0.3337], ["Mn", "8c", 0.0242, 0.6279, 0.217], ["Si", "4b", 0.25, 0.018, 0.5921], ["Si", "8c", 0.0001, 0.6666, 0.5882]]}}, "values": {"formation_energy_eV_per_atom": -0.443, "energy_above_hull_meV_per_atom": 41, "cohesive_energy_eV_per_atom": 4.63, "band_gap_eV": 0.0, "states_at_fermi_level_per_eV_per_atom": 0.65, "unenhanced_sommerfeld_coefficient_mJ_per_K2_per_mol_of_atoms": 1.53, "density_g_per_cm3": 5.82, "volume_Å3_per_atom": 12.75, "magnetic_order": "antiferromagnetic", "kind_of_order_is_decided_in_this_method": true, "net_moment_μB_per_formula_unit": 0.0, "dimensions_of_bonding": 3, "is_polar": false, "nearest_neighbours_Å": {"Mn–Si": 2.32, "V–Si": 2.53}, "neighbours": {"V": "5 Si (4 at 2.53 and 1 at 2.59 Å), 6 Mn (2 at 2.69 and 4 at 2.80 Å) and 6 V (2 at 3.28 and 4 at 3.34 Å)", "Mn": "4 Si (2 at 2.32 and 2 at 2.39 Å), 6 V (2 at 2.69 and 4 at 2.80 Å) and 2 Mn at 2.84 Å", "Si1": "6 Mn at 2.32 Å and 3 V at 2.59 Å", "Si2": "3 Mn at 2.39 Å and 6 V at 2.53 Å"}, "shortest_distances_of_other_pairs_Å": {"Si–Si": 3.28}, "lowest_mixture_of_other_formulas": [{"formula": "V5Si3", "space_group": "I4/mcm", "share_of_atoms": 0.4, "formation_energy_eV_per_atom": -0.622, "structure_is_from": "the Materials Project"}, {"formula": "Mn2VSi", "space_group": "Fm-3m", "share_of_atoms": 0.333, "formation_energy_eV_per_atom": -0.402, "structure_is_from": "the Materials Project"}, {"formula": "Mn5Si3", "space_group": "P6_3/mcm", "share_of_atoms": 0.267, "formation_energy_eV_per_atom": -0.378, "structure_is_from": "the Materials Project"}], "energy_above_that_mixture_meV_per_atom": 41}, "notes_on_the_results": {"notes": ["DFT reaches this structure both by itself and after a learned potential has taken the relaxation's first steps. No distortion of lower symmetry was looked for, except any that an order of spins or orbitals brings, so the crystal may be unstable against one.", "The crystal's relaxation began in space group Ima2 with 18 atoms in the primitive cell, and ended within 0.03 Å of the higher symmetry of space group P-62m.", "Another structure of this formula, one built by analogy with a form of VNiSi, in space group Pnma, lies 2 meV per atom below the crystal, which counts as a tie, and has nearly the same volume.", "In its magnetic order, a distortion shifts atoms by up to 0.01 Å, which is averaged out in the structure that is given."]}, "run_times": {"relaxation_and_ground_state": ["The learned potential PET-OMat, first guess at the structure, which DFT may not use (18 atoms): 14 s on 4 vCPUs (AMD EPYC).", "r²SCAN single point, 2 runs (18 atoms, 48 k-points, spin-polarised): 58 s to 2.9 min each on 4 vCPUs.", "r²SCAN single point, 3 runs (18 atoms, spin-polarised, light settings): from 72 s (6×6×6 k-mesh) to 2.8 min (200 k-points) on 16 vCPUs, summing to 6.6 min.", "r²SCAN relaxation, 12 runs (spin-polarised): from 23 s (18 atoms, 72 k-points, 8 steps) to 8.1 min (36 atoms, 108 k-points, 10 steps) on 16 vCPUs, summing to 27 min.", "r²SCAN single point, 68 runs (spin-polarised): from 11 s to 2.1 min (both of those: 18 atoms, 200 k-points, light settings) on 16 vCPUs, summing to 41 min.", "r²SCAN single point with band energies (18 atoms, 396 k-points, bands at 266 k-points, spin-polarised): 55 s on 16 vCPUs (AMD EPYC).", "Together these used 21 vCPU-hours."]}}